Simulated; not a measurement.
{"property": "migration barrier of a dopant or an impurity", "host": "Au", "host_structure": "fcc", "guest": "Pt", "defect": "Pt on a site of Au, paired with a vacancy of Au", "definition": "The highest point of the lowest path that was found on which the guest can travel without end in at least one direction, counted from the defect's lowest form (a form is a relaxed local minimum). As for diffusion in equilibrium, the path needn't pass through that form, though a guest that starts there has to get out of it first. Only paths on which the vacancy stays within 4.2 Å of the guest's site count, so the path has any way that the vacancy needs round the guest as well as their exchange. It leaves out the energy to form the vacancy.", "method": "Plane-wave PAW DFT in our DFT code, on the host's r²SCAN lattice, with the supercell fixed and all atoms free. Forms were relaxed from many starts and joined by climbing-image elastic bands, in r²SCAN at 420 eV, in 108 sites with 2×2×2 k-points. In all it took 7 relaxations and 7 bands in r²SCAN. r²SCAN's barrier is from single points on the deciding structures, at 520 eV with 4×4×4 k-points. It has no spin polarisation. There is no zero-point, thermal, spin–orbit or added dispersion term.", "known_errors": "r²SCAN missed 10 measured activation energies of solutes in Cu and Al by 0.23 eV on average (at worst 0.56 too low). No other host was checked. The search can miss a lower form or path. A second one, with other random starts and twice the effort, moved 3 of 97 barriers by over 0.1 eV. VASP, on the same structures, came within 0.02 eV of 18 r²SCAN barriers of closed-shell defects in hosts with a gap, on average, and 0.11 at worst.", "migration_barrier_eV": {"r2SCAN": 1.06}, "r2SCAN_barrier_is_for_travel": "in all three dimensions", "highest_hop_in_which_the_guest_moves": {"top_over_the_lowest_form_eV": {"r2SCAN": 1.06}, "top_over_its_own_lower_end_in_r2SCAN_as_relaxed_eV": 0.85}, "diffusion_by_thermal_vacancies": {"about": "The activation energy is the formation energy, less the binding (positive if they attract), plus the migration barrier, all in r²SCAN.", "r2SCAN_vacancy_formation_eV": 0.46, "r2SCAN_binding_of_the_lowest_pair_eV": 0.01, "r2SCAN_activation_energy_eV": 1.52}, "directions": {"about": "These are r²SCAN's as relaxed, and those by extent count from form A. Directions and planes are in the conventional cell, and stand for their equivalents, which together may span more dimensions than one path does. All but the lowest had a lighter search, and so are upper bounds.", "r2SCAN_barriers_by_extent_of_travel_eV": {"in all three dimensions": 0.94}}, "path": {"about": "Structures and energies here are r²SCAN's as relaxed, before the final single points, and energies count from form A. A letter stands for all of a form's copies by symmetry, and a hop may be taken either way. Up to five of the lowest forms are listed, with those on the path. Other atoms than those named may lie well off their sites.", "forms": {"A": {"r2SCAN_energy_eV": 0.0, "is": "Pt on a site of Au, with a site of Au empty 4.1 Å from its own. Nearest to the guest are 12 Au at 2.88 to 2.91 Å."}, "B": {"r2SCAN_energy_eV": 0.09, "is": "Pt on a site of Au, with a site of Au empty 2.9 Å from its own. Nearest to the guest are 11 Au at 2.84 to 2.90 Å."}}, "hops": [{"hop": 1, "between": ["B", "A"], "largest_moves": "Au by 2.8 Å", "r2SCAN_energies_along_it_eV": [0.09, 0.19, 0.41, 0.55, 0.5, 0.34, 0.1, 0.0]}, {"hop": 2, "between": ["B", "B"], "largest_moves": "Pt by 3.0 Å", "r2SCAN_energies_along_it_eV": [0.09, 0.23, 0.62, 0.94, 0.83, 0.62, 0.23, 0.09], "is_the_highest": true}], "a_sequence_of_hops_that_repeats": [1, 2, 1], "at_the_highest_saddle": "Nearest to the guest are 4 Au at 2.68 Å and 4 Au at 3.00 Å."}, "r2SCAN_as_relaxed_by_sites_in_the_supercell_eV": {"108": 0.94}, "structures": {"about": "The cells are the host's r²SCAN ones. The atoms are those within 4.5 Å of the guest, in Å from it, as r²SCAN relaxed them. The saddle needn't lie beside the lowest form.", "space_group": "Fm-3m (225)", "conventional_cell_ang": [[4.125, 0.0, 0.0], [0.0, 4.125, 0.0], [0.0, 0.0, 4.125]], "supercell_ang": [[0.0, 0.0, 12.374], [12.374, 0.0, 0.0], [0.0, 12.374, 0.0]], "lowest_form": ["Pt 0.00 0.00 0.00", "Au 0.00 -2.04 2.04", "Au 0.00 -2.04 -2.04", "Au 0.00 2.04 2.04", "Au 0.00 2.04 -2.04", "Au -2.07 -2.01 0.00", "Au -2.07 0.00 2.01", "Au -2.07 2.01 0.00", "Au -2.07 0.00 -2.01", "Au 2.07 -2.04 0.00", "Au 2.07 0.00 2.04", "Au 2.07 2.04 0.00", "Au 2.07 0.00 -2.04", "Au 0.02 -4.14 0.00", "Au 0.02 0.00 4.14", "Au 0.02 4.14 0.00", "Au 0.02 0.00 -4.14", "Au 4.17 0.00 0.00"], "highest_saddle": ["Pt 0.00 0.00 0.00", "Au 1.04 -1.05 2.23", "Au 1.04 -1.05 -2.23", "Au -1.04 1.04 2.23", "Au -1.04 1.04 -2.23", "Au -0.86 2.87 0.00", "Au -2.87 0.86 0.00", "Au 2.87 -0.86 0.00", "Au 0.86 -2.87 0.00", "Au 1.05 3.05 2.07", "Au 1.05 3.05 -2.07", "Au 3.05 1.04 2.07", "Au 3.05 1.04 -2.07", "Au -3.05 -1.05 2.07", "Au -3.05 -1.05 -2.07", "Au -1.05 -3.06 2.07", "Au -1.05 -3.06 -2.07", "Au 3.03 3.03 0.00", "Au -3.03 -3.03 0.00", "Au 1.05 1.05 -4.20", "Au 1.05 1.05 4.20", "Au -1.05 -1.06 4.20", "Au -1.05 -1.06 -4.20"]}, "warnings_in_any_run_including_those_set_aside": {"cutoff_below_recommended": "The cutoff of 420 eV is below the recommended 500 eV."}, "run_times": ["a stretch of the search, which is many r²SCAN relaxations and elastic bands, in our DFT code (107 atoms): 4,335 s on 32 vCPUs (AMD EPYC).", "r²SCAN single point, at the higher cutoff and on the finer mesh, in our DFT code, 3 runs (107 atoms): 584 to 694 s each on 16 vCPUs (AMD EPYC).", "r²SCAN relaxation and single point of a cell without the pair, in our DFT code, 3 runs (107 to 108 atoms): 552 to 788 s each on 16 vCPUs (AMD EPYC)."]}